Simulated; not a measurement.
{"formula": "Mo2CoNi", "space_group": "Pmm2", "property": "orbital make-up of the electronic states", "method": {"name": "r²SCAN, with Löwdin's projections of the states", "program": "our DFT code", "known_error": "In our tests on 61 crystals, our DFT code and VASP agreed within 0.05 eV on a centre and 1 point on a share nine times in ten, but another choice of orbitals often changes a share by 10 to 60% of itself, and typically moves a centre by 0.1 eV, or by 0.3 for an early metal's d and 0.7 for a metal's p."}, "notes": ["Our DFT code projects the states on free atoms' orbitals, made orthogonal by Löwdin's method, and our own script averages over energy, so counts and shares are approximate.", "A shell's centre is the mean energy of the middle 80% of its filled states, over all its element's atoms, and its marks are the means around their 10% and 90% points. Its count includes its share of the bonds, so a formally empty shell has one too.", "Energies are from the Fermi level, and states are counted down to −12 eV, or −17 for Mo 4d. A shell may have gaps between its marks, so its centre is a mean and needn't be a level. Weight in a distant band can pull a mark far out, and the centre too.", "Densities of states are of both spins, and are converged to about 5%, except beside narrow peaks and in dips. Those at the Fermi level are averaged over about 0.1 eV, so beside a steep edge they take in its tail.", "The rest of the states lies in shells that aren't named, such as most elements' outer s, or in no orbital, as between the atoms. Most metals' empty p shells aren't projected on, so their neighbours' counts and shares take in part of that weight.", "The remaining notes are on the crystal's structure and ground state.", "r²SCAN puts the magnetic metals Cr, Fe and Co too low in energy beside many of their compounds, so one that has been made can seem unstable, most of all where that element is among its competing phases.", "r²SCAN can give a metal moments that are too large, or that the real one lacks, and can choose the wrong order."], "values": {"filled_shells": {"Mo 4d": {"electrons_per_atom": 5.3, "centre_eV": -2.77, "lower_mark_eV": -5.0, "upper_mark_eV": -0.6}, "Co 3d": {"electrons_per_atom": 7.7, "centre_eV": -2.35, "lower_mark_eV": -4.2, "upper_mark_eV": -0.8}, "Ni 3d": {"electrons_per_atom": 8.7, "centre_eV": -2.34, "lower_mark_eV": -4.0, "upper_mark_eV": -0.9}}, "states_at_the_fermi_level_per_eV_per_atom": 0.68, "mean_states_per_eV_per_atom_in_ranges_from_the_fermi_level": {"−1.5 to 0 eV": 1.25, "−0.3 to 0 eV": 0.76, "0 to 0.3 eV": 0.71, "0 to 1.5 eV": 0.76}, "shares_at_the_fermi_level_percent": {"Mo 4d": 46, "Ni 3d": 26, "Co 3d": 19, "the rest": 10}, "states_at_the_fermi_level_per_eV_per_atom_of_its_element": {"Mo 4d": 0.62, "Co 3d": 0.51, "Ni 3d": 0.7}}, "structure": {"cell": {"a": 2.636, "b": 4.266, "c": 4.593}, "sites": [["Mo", "1a", 0, 0, 0], ["Mo", "1b", 0, 0.5, 0.3594], ["Co", "1c", 0.5, 0, 0.5126], ["Ni", "1d", 0.5, 0.5, 0.8438]], "relaxed_in": "r²SCAN", "starting_structure": "a calculated one from the Alexandria database"}, "ground_state": {"method": "r²SCAN", "program": "our DFT code", "energy_above_hull_meV_per_atom": 98, "magnetic_order": "antiferromagnetic"}, "notes_on_the_results": {"notes": ["Within 1.5 eV of the Fermi level the density of states, per eV and atom and averaged over about 0.1 eV, is highest (1.86) at the lower end of that range. Within 1.5 eV of the Fermi level it is lowest (0.61) at +0.60 eV."]}, "run_times": {"this_property": ["Our DFT code, r²SCAN single point with density of states (8 atoms, 8×8×8 k-mesh, 3,136-point k-mesh for the density of states, spin-polarised): 37 s on 16 vCPUs (AMD EPYC)."]}}